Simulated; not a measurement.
{"formula": "Ba3BiSn2O9", "space_group": "P-3m1", "property": "plasma frequency and Fermi velocity", "method": {"name": "r²SCAN", "program": "The DFT code and BoltzTraP2 26.3.1", "known_error": "In our tests on 28 metals, its plasma frequencies missed the measured ones by 13% in the median and were mostly too high, most of all in the magnets Fe and FeSn, at 1.7 and 2.6 times the measured."}, "notes": ["BoltzTraP2 interpolated the bands from 101 irreducible k-points. The sums over the Fermi surface are at 300 K, without spin–orbit coupling. The plasma frequency is Drude's, unscreened. All electrons are taken to have one mean free path λ, which isn't calculated. Correlations that make electrons heavier are left out."], "caution": "The crystal's structure or ground state is in some doubt; see the notes after the results.", "structure": {"cell": {"a": 5.958, "c": 7.307}, "sites": [["Ba", "1a", 0, 0, 0], ["Ba", "2d", "1/3", "2/3", 0.3334], ["Bi", "1b", 0, 0, 0.5], ["Sn", "2d", "1/3", "2/3", 0.8413], ["O", "3e", 0.5, 0, 0], ["O", "6i", 0.1723, 0.8277, 0.6735]], "relaxed_in": "r²SCAN", "starting_structure": "a calculated one from the Alexandria database"}, "values": {"plasma_frequency_eV": 2.21, "rms_fermi_velocity_1e5_m_per_s": 5.88, "resistivity_times_mean_free_path_1e-16_ohm_m2": 59.3, "lowest_plasma_frequency_eV": 1.25, "highest_plasma_frequency_eV": 2.56, "resistivity_times_mean_free_path_along_best_axis_1e-16_ohm_m2": 44.1, "resistivity_times_mean_free_path_along_worst_axis_1e-16_ohm_m2": 191}, "ground_state": {"method": "r²SCAN", "program": "dft", "energy_above_hull_meV_per_atom": 23, "magnetic_order": "none"}, "notes_on_the_results": {"notes": ["The plasma frequency is 2.56 eV in the ab plane and 1.25 along c, with a root mean square of 2.21. On their own k-mesh, these sums have 0.081 states per eV and atom at the Fermi level.", "The resistivity times λ is 44.1 × 10⁻¹⁶ Ω m² in the ab plane and 191 along c, with a harmonic mean of 59.3.", "The remaining notes are on the crystal's structure and ground state.", "The ground state's Fermi level lies about 0.7 eV below a gap of about 1.1 eV, with 1 hole between them for every 15 atoms.", "By the formula's charges, its Bi has a partly filled s shell, so in the real crystal those ions may split into two valences and open a gap. In our tests BaBiO₃, SrBiO₃ and BiO₂ were metals with one Bi site, but had gaps in lower forms with two."]}, "run_times": {"this_property": ["r²SCAN single point with band energies, 3 runs (15 atoms, 288 k-points): from 10 s (bands at 55 k-points) to 25 s (bands at 320 k-points) on 16 vCPUs (AMD EPYC), summing to 47 s.", "BoltzTraP2, band interpolation and Boltzmann transport, 2 runs (15 atoms, 1 band): 2 s (55 irreducible k-points) and 3 s (101 irreducible k-points) on 4 vCPUs (AMD EPYC).", "Together these used 13 vCPU-minutes."]}}